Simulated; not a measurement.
{"formula": "Fe3AlC", "space_group": "R-3m", "property": "Bader charges", "method": {"name": "r²SCAN, with Bader's analysis of the density", "program": "our DFT code", "known_error": "In our tests on over 100 crystals, our DFT code's and VASP's mean charges of an element differed by 0.01 e in the median, and by about 0.3 e at most, in perchlorates, where our DFT code's match a calculation with all the electrons."}, "notes": ["A Bader charge is not an oxidation state: in a salt it's usually smaller, and in an alloy it also counts how the atoms share the space.", "Our own script averages the atoms' charges, and gives any maximum of the density on a bond between two like atoms of a non-metal or metalloid to those atoms.", "Electrons between the atoms, as in an electride, count as an atom's unless the density has a maximum there.", "The remaining notes are on the crystal's structure and ground state.", "r²SCAN puts the magnetic metals Cr, Fe and Co too low in energy beside many of their compounds, so one that has been made can seem unstable, most of all where that element is among its competing phases.", "r²SCAN can give a metal moments that are too large, or that the real one lacks, and can choose the wrong order."], "values": {"mean_charges_e": {"Fe": 0.1, "Al": 1.13, "C": -1.44}, "mean_basin_volumes_Å3": {"Fe": 12.3, "Al": 9.8, "C": 8.8}}, "structure": {"cell": {"a": 5.304, "c": 6.837}, "sites": [["Fe", "9d", 0.5, 0, 0.5], ["Al", "3b", 0, 0, 0.5], ["C", "3a", 0, 0, 0]], "relaxed_in": "r²SCAN", "starting_structure": "a calculated one from the Materials Project"}, "ground_state": {"method": "r²SCAN", "program": "our DFT code", "energy_above_hull_meV_per_atom": 114, "magnetic_order": "antiferromagnetic"}, "notes_on_the_results": {"notes": ["The remaining notes are on the crystal's structure and ground state.", "The crystal's relaxation began in space group Pm-3m with 5 atoms in the primitive cell, and didn't keep that symmetry."]}, "run_times": {"this_property": ["Our DFT code, r²SCAN single point with Bader charges (10 atoms, 1,024 k-points, spin-polarised): 39 s on 16 vCPUs (AMD EPYC)."]}}